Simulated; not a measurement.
{"formula": "Rb3PrNd2S6", "space_group": "C2/m", "property": "orbital make-up of the electronic states", "method": {"name": "r²SCAN+rVV10, with Löwdin's projections of the states", "program": "our DFT code", "known_error": "In our tests on 61 crystals, our DFT code and VASP agreed within 0.05 eV on a centre and 1 point on a share nine times in ten, but another choice of orbitals often changes a share by 10 to 60% of itself, and typically moves a centre by 0.1 eV, or by 0.3 for an early metal's d and 0.7 for a metal's p."}, "notes": ["Our DFT code projects the states on free atoms' orbitals, made orthogonal by Löwdin's method, and our own script averages over energy, so counts and shares are approximate.", "A shell's centre is the mean energy of the middle 80% of its filled states, over all its element's atoms, and its marks are the means around their 10% and 90% points. Its count includes its share of the bonds, so a formally empty shell has one too.", "Energies are from the valence-band top, and states are counted down to −17 eV. A shell may have gaps between its marks, so its centre is a mean and needn't be a level. Weight in a distant band can pull a mark far out, and the centre too.", "The shares of the highest filled and the lowest empty state are means over any states that are degenerate with them. Those within 0.3 eV can differ, since a flatter band nearby can outweigh that state.", "The rest of the states lies in shells that aren't named, such as most elements' outer s, or in no orbital, as between the atoms. Most metals' empty p shells aren't projected on, so their neighbours' counts and shares take in part of that weight.", "The d shells of Pr and Nd are wide enough to take in part of the neighbours' states, so their weight in the filled states can be too high.", "These states are calculated without spin–orbit coupling, which would split Rb 4p.", "The remaining notes are on the crystal's structure and ground state.", "Pr and Nd are calculated as trivalent, with their 4f electrons held in the core, so those moments and levels are left out. Their PAW files are pslibrary's, regenerated with an added f projector that was set by agreement with VASP.", "The gap in r²SCAN+rVV10 is usually too narrow, but the 4f levels that are left out, above all Pr's and Tb's, can really lie inside a wide gap, and make the real one narrower still."], "structure": {"cell": {"a": 7.283, "b": 12.617, "c": 8.009, "beta": 107.64}, "sites": [["Rb", "2a", 0, 0, 0], ["Rb", "4g", 0, 0.3335, 0], ["Pr", "2d", 0, 0.5, 0.5], ["Nd", "4h", 0, 0.1666, 0.5], ["S", "4i", 0.2316, 0, 0.7007], ["S", "8j", 0.2345, 0.3324, 0.7006]], "relaxed_in": "r²SCAN+rVV10", "starting_structure": "a calculated one from the Alexandria database"}, "values": {"filled_shells": {"Rb 4p": {"electrons_per_atom": 6.0, "centre_eV": -9.91, "lower_mark_eV": -10.5, "upper_mark_eV": -9.7}, "Pr 5d": {"electrons_per_atom": 1.8, "centre_eV": null, "lower_mark_eV": null, "upper_mark_eV": -0.9}, "Nd 5d": {"electrons_per_atom": 1.8, "centre_eV": null, "lower_mark_eV": null, "upper_mark_eV": -1.0}, "S 3p": {"electrons_per_atom": 4.9, "centre_eV": -1.19, "lower_mark_eV": -2.1, "upper_mark_eV": -0.4}}, "shares_within_0.3_eV_of_the_valence_band_top_percent": {"S 3p": 95, "Nd 5d": 1, "Pr 5d": 1, "the rest": 3}, "shares_within_0.3_eV_of_the_conduction_band_bottom_percent": {"Nd 5d": 48, "Pr 5d": 26, "S 3p": 9, "the rest": 18}, "shares_of_the_highest_filled_state_percent": {"S 3p": 98, "the rest": 2}, "shares_of_the_lowest_empty_state_percent": {"Nd 5d": 48, "Pr 5d": 26, "S 3p": 7, "the rest": 19}}, "ground_state": {"method": "r²SCAN+rVV10", "program": "our DFT code", "energy_above_hull_meV_per_atom": 0, "magnetic_order_without_4f_moments": "none"}, "notes_on_the_results": {"notes": ["Part of Pr 5d lies far down, among the s bands, which pull its lower mark down to −10.4 eV, and can pull its centre too, which comes out at −2.40 eV, so neither is given as a value.", "Part of Nd 5d lies far down, among the s bands, which pull its lower mark down to −10.4 eV, and can pull its centre too, which comes out at −2.40 eV, so neither is given as a value.", "The highest energy at which Rb 4p holds most of the states is −9.41 eV, and the next band begins 6.75 eV above that."]}, "run_times": {"this_property": ["Our DFT code, r²SCAN+rVV10 single point with density of states (12 atoms, 4×4×4 k-mesh, 648-point k-mesh for the density of states): 60 s on 16 vCPUs (Intel Xeon)."]}}